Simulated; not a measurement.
{"formula": "NbPd2Cu", "space_group": "I4/mmm", "property": "magnetic ground state among collinear orders", "method": {"name": "r²SCAN", "program": "dft", "known_error": "On metals with no moment on V to Ni or in an f shell in our tests, it told rightly whether a magnet has a net moment or is an antiferromagnet in 4 of 7, gave moments to 7 of 18 that have no magnetic order, and made weak magnets' moments several times too large. Its competing phases and elements may have used any of our builds. Put on one zero, their energies agreed within 0.13 meV per atom in nine of ten, but about one magnetic run in fifty ended in another state."}, "notes": ["The moments are spins alone, and a site's is that within a sphere whose radius is about 0.4 of its atom's shortest bond.", "The polarisation is averaged over about 0.1 eV.", "This is the lowest state found from five collinear starts."], "caution": "Some of these results are doubtful; see the notes after them.", "structure": {"cell": {"a": 3.873, "c": 7.786}, "sites": [["Nb", "2a", 0, 0, 0], ["Pd", "4d", 0, 0.5, 0.25], ["Cu", "2b", 0, 0, 0.5]], "relaxed_in": "r²SCAN", "starting_structure": "a calculated one from the Alexandria database"}, "values": {"magnetic_order": "ferromagnetic", "kind_of_order_is_decided_in_this_method": false, "net_moment_μB_per_formula_unit": 0.16, "magnetisation_T": 0.032, "site_moments_μB": {"Nb": 0.1}, "spin_polarisation_at_fermi_level_percent": 23}, "ground_state": {"method": "r²SCAN", "program": "dft", "energy_above_hull_meV_per_atom": 40}, "notes_on_the_results": {"notes": ["Its moments are too faint for the states to be ranked, so the kind of order isn't decided.", "DFT often gives a metal weak moments that the real one lacks, so this one's may not be real."]}}